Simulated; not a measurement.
{"formula": "CrCoRu2", "space_group": "P4/mmm", "property": "optical response and colour of a metal", "method": {"name": "r²SCAN", "program": "dft", "known_error": "In our tests on 21 metals, its reflectance near 633 nm missed the measured one by 4 percentage points in the median, but by 19 to 28 in copper, TiN and AuAl₂, and in an earlier test by 38 in VN."}, "notes": ["The spectrum is that of independent particles, without local fields or spin–orbit coupling. The free electrons' damping isn't calculated, but taken as 0.1 eV. The transitions between bands are smeared by 0.1 eV, and their lifetimes, which would smooth peaks and dips, are left out.", "A reflectance is a flat surface's at normal incidence, and the colour is that of its mirror reflection in daylight. They and ε are means over polarisations. The film is free-standing and has that mean ε, and the sunlight is AM1.5G. The sphere is far smaller than the wavelength, and a value for a range is a mean over photon energy. The dip is the lowest clear local minimum from 390 to 750 nm, and its place is only rough.", "These are the figures of the magnetic order that is given, and can change much with that order. The plasma energy and colour can be far off if the moments are false.", "The lowest plasmon is taken as the first energy at which ε₁ rises through zero with an ε₂ under 2, or under 5 if that zero is sharp. The strongest peak of energy loss can lie far higher. Over 8 eV ε₁ often grazes zero, so the plasmon can be many eV wide, and another zero could have counted. Its energy hasn't been tested against measurement.", "The remaining notes are on the crystal's structure and ground state.", "r²SCAN puts the magnetic metals Cr, Fe and Co too low in energy beside many of their compounds, so one that has been made can seem unstable, most of all where that element is among its competing phases.", "r²SCAN can give a metal moments that are too large, or that the real one lacks, and can choose the wrong order."], "caution": "The crystal's structure or ground state is in some doubt; see the notes after the results.", "values": {"unscreened_plasma_energy_of_free_electrons_eV": 6.17, "least_unscreened_plasma_energy_over_polarisations_eV": 5.47, "polarisation_of_plasmon_and_onset": "across c", "lowest_plasmon_eV": 9.83, "interband_onset_eV": null, "reflectance_percent": {"450 nm": 66, "550 nm": 66, "633 nm": 65, "650 nm": 65}, "permittivity_at_633_nm": {"ε1": -3.6, "ε2": 39}, "dip_in_reflectance": {"wavelength_nm": 480, "reflectance_percent": 64}, "interband_ε2": {"0.5 eV": 98, "0.75 eV": 80, "1 eV": 60, "1.25 eV": 46, "1.5 eV": 43, "2 eV": 38, "3 eV": 30, "5 eV": 6.9}, "plasmonic_quality_−ε1/ε2_at_633_nm": 0.09, "colour_CIELAB": {"L*": 85, "a*": 0, "b*": 0, "C*": 0}, "sunlight_absorbed_by_an_opaque_piece_percent": 30, "daylight_through_a_10_nm_film_percent": 10, "width_of_hyperbolic_range_eV": 0.0, "absorption_of_a_small_sphere_in_water_um2_per_um3": {"400 to 700 nm": 7.5, "700 to 1350 nm": 3.0}, "mean_interband_ε2_from_800_to_2500_nm": 63}, "structure": {"cell": {"a": 3.775, "c": 3.59}, "sites": [["Cr", "1a", 0, 0, 0], ["Co", "1c", 0.5, 0.5, 0], ["Ru", "2e", 0, 0.5, 0.5]], "relaxed_in": "r²SCAN", "starting_structure": "a calculated one from the Alexandria database"}, "ground_state": {"method": "r²SCAN", "program": "dft", "energy_above_hull_meV_per_atom": 128, "magnetic_order": "ferrimagnetic"}, "notes_on_the_results": {"notes": ["The free electrons' plasma energy is 6.17 eV (6.5 across c and 5.5 along c). The plasmon is given for light polarised across c, where the crystal conducts best. With the transitions between bands, the lowest plasmon lies at 9.83 eV, where that polarisation's ε₁ rises through zero and ε₂, with the free electrons' part, is 1.8.", "For light polarised across c, the ε₂ of the transitions between bands is already over 1 at 0.3 eV, the lowest energy that is looked at, so no onset is given. A clear window, in which it stays under 1 just above the plasmon, is looked for only where the plasmon lies under 5 eV.", "The absorption of a small sphere of it in water has no strong, clear peak between 0.5 and 5 eV, but rises to 54 μm² per μm³ by 5 eV. The sphere's plasmon needs ε₁ near −3.5 and a small ε₂.", "From 1.63 eV to 1.94 eV, ε₁ is negative for one polarisation and positive for another, and that is the widest of several such stretches. But to count as hyperbolic it has to be larger in size than ε₂ in both, and no such range is 0.05 eV wide. Within that stretch it comes nearest at 1.80 eV, where ε is −8.2 + 36i across c and 4.8 + 43i along c.", "The remaining notes are on the crystal's structure and ground state.", "The ground state leaves out spin–orbit coupling, which is strong on Ru, and can change or remove the moments, and with them the order and any gap."]}, "run_times": {"this_property": ["r²SCAN single point with independent-particle optics (4 atoms, 4,056 k-points, 2,028-point k-mesh for the optics, 71 bands, k·p interpolation between the k-points, spin-polarised): 3.5 min on 4 vCPUs (Intel Xeon)."]}}